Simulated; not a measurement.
{"formula": "Au5SnSb2", "space_group": "P2_1/m", "property": "relaxed structure and formation energy", "method": {"name": "r²SCAN", "program": "dft", "known_error": "On compounds other than oxides and halides in our tests, it missed measured formation enthalpies by 0.06 eV per atom and volumes by 1.6% on average. Its competing phases and elements may have used any of our builds. Put on one zero, their energies agreed within 0.13 meV per atom in nine of ten, but about one magnetic run in fifty ended in another state."}, "notes": ["A learned potential took the relaxation's first steps, and DFT finished it. No distortion of lower symmetry was looked for, except any that an order of spins or orbitals brings, so the crystal may be unstable against one.", "The values with spin–orbit coupling rest on a further run, with no atom moved. All the others leave it out.", "The hull is built from a list of measured and predicted phases of these elements, in the same method. Most of those were relaxed by a learned potential and then loosely by DFT, which in a few left the potential's cell as it was.", "In our tests the cohesive energies of 22 transition metals missed by 0.4 eV per atom on average, and a compound carries its elements' errors in proportion.", "The states at the Fermi level are averaged over about 0.1 eV.", "A label such as Au1 counts that element's sites, in the structure's order.", "The formation energy is relative to fcc Au, grey Sn and rhombohedral Sb.", "Our list of phases has no other structure of this formula, so none was compared.", "r²SCAN puts grey tin, the reference for Sn, about 0.1 eV per atom too far below white tin, the metal (against the real difference in Mehl et al., arXiv:2010.07168). So a metal's formation energy can be about 0.1 eV too high for each Sn atom, as our fit to measured intermetallics also finds, with a wide scatter. That changes its energy above the hull only where elemental Sn is a competing phase."], "values": {"formation_energy_eV_per_atom": -0.013, "energy_above_hull_meV_per_atom": 42, "cohesive_energy_eV_per_atom": 3.2, "band_gap_eV": 0.0, "states_at_fermi_level_per_eV_per_atom": 0.35, "unenhanced_sommerfeld_coefficient_mJ_per_K2_per_mol_of_atoms": 0.82, "density_g_per_cm3": 12.51, "volume_Å3_per_atom": 22.35, "magnetic_order": "none", "formation_energy_with_spin_orbit_eV_per_atom": -0.011, "band_gap_with_spin_orbit_eV": 0.0, "states_at_fermi_level_with_spin_orbit_per_eV_per_atom": 0.34, "dimensions_of_bonding": 3, "is_polar": false, "nearest_neighbours_Å": {"Au–Sb": 2.76, "Au–Sn": 2.78}, "neighbours": {"Au1": "1 Sn at 2.78 Å, 4 Sb (2 at 2.81 and 2 at 3.44 Å) and 4 Au (2 at 2.84 and 2 at 3.04 Å)", "Au2": "2 Sb at 2.76 and 2.82 Å, 1 Sn at 2.83 Å and 4 Au at 2.84 to 2.99 Å", "Au3": "3 Sb (1 at 2.78, 1 at 2.80 and 1 at 2.91 Å), 3 Au (1 at 2.78, 1 at 2.86 and 1 at 3.04 Å) and 2 Sn at 2.91 and 2.93 Å", "Sn": "7 Au at 2.78 to 2.93 Å", "Sb": "7 Au (6 at 2.76 to 2.91 and 1 at 3.44 Å)"}, "shortest_distances_of_other_pairs_Å": {"Sn–Sb": 3.79, "Sb–Sb": 3.81}, "lowest_mixture_of_other_formulas": [{"formula": "AuSb2", "space_group": "Pa-3", "share_of_atoms": 0.375, "formation_energy_eV_per_atom": -0.059, "structure_is_from": "the Materials Project"}, {"formula": "Au", "share_of_atoms": 0.375}, {"formula": "AuSn", "space_group": "P6_3/mmc", "share_of_atoms": 0.25, "formation_energy_eV_per_atom": -0.13, "structure_is_from": "the Materials Project"}], "energy_above_that_mixture_meV_per_atom": 42}, "structure": {"cell": {"a": 4.262, "b": 12.258, "c": 6.981, "beta": 101.3}, "sites": [["Au", "2e", 0.0165, 0.25, 0.1779], ["Au", "4f", 0.2372, 0.082, 0.9585], ["Au", "4f", 0.2688, 0.1366, 0.5649], ["Sn", "2e", 0.8323, 0.25, 0.7729], ["Sb", "4f", 0.3332, 0.5805, 0.6907]], "relaxed_in": "r²SCAN", "before_relaxation": {"source": "a calculated one from the Alexandria database", "space_group": "P2_1/m", "cell": {"a": 4.298, "b": 12.367, "c": 7.027, "beta": 99.99}, "sites": [["Au", "2e", 0.0375, 0.25, 0.1885], ["Au", "4f", 0.2422, 0.0816, 0.9631], ["Au", "4f", 0.2618, 0.1358, 0.5667], ["Sn", "2e", 0.8246, 0.25, 0.7811], ["Sb", "4f", 0.3294, 0.5805, 0.6884]]}}, "notes_on_the_results": {"notes": ["The relaxed crystal is itself among the listed phases, one from Alexandria.", "No lower state came from starting with parallel or opposed spins."]}, "run_times": {"relaxation_and_ground_state": ["The learned potential PET-MAD, first guess at the structure, which DFT may not use (16 atoms): 19 s on 4 vCPUs (Intel Xeon).", "r²SCAN single point, 3 runs (16 atoms): from 19 s (96 k-points, light settings) to 32 s (36 k-points, spin-polarised) on 4 vCPUs (Intel Xeon), summing to 75 s.", "r²SCAN single point, 9 runs: from 15 s (16 atoms, 96 k-points, spin-polarised, light settings) to 49 s (32 atoms, 48 k-points, spin-polarised, light settings) on 16 vCPUs, summing to 4.1 min.", "r²SCAN relaxation, 2 runs (16 atoms, 6 steps): 28 s (108 k-points) and 67 s (240 k-points) on 16 vCPUs (Intel Xeon).", "r²SCAN single point with band energies (16 atoms, 144 k-points, bands at 220 k-points): 48 s on 16 vCPUs (Intel Xeon).", "r²SCAN single point with density of states (16 atoms, 56 k-points, 448-point k-mesh for the density of states): 39 s on 16 vCPUs (Intel Xeon).", "r²SCAN+SOC single point with density of states (16 atoms, 56 k-points, 448-point k-mesh for the density of states): 3.1 min on 16 vCPUs (Intel Xeon).", "Together these used 2.8 vCPU-hours."]}}